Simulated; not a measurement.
{"formula": "Mg2Ir3P", "space_group": "R-3m", "property": "orbital make-up of the electronic states", "method": {"name": "r²SCAN, with Löwdin's projections of the states", "program": "our DFT code", "known_error": "In our tests on 61 crystals, our DFT code and VASP agreed within 0.05 eV on a centre and 1 point on a share nine times in ten, but another choice of orbitals often changes a share by 10 to 60% of itself, and typically moves a centre by 0.1 eV, or by 0.3 for an early metal's d and 0.7 for a metal's p."}, "notes": ["Our DFT code projects the states on free atoms' orbitals, made orthogonal by Löwdin's method, and our own script averages over energy, so counts and shares are approximate.", "A shell's centre is the mean energy of the middle 80% of its filled states, over all its element's atoms, and its marks are the means around their 10% and 90% points. Its count includes its share of the bonds, so a formally empty shell has one too.", "Energies are from the Fermi level, and states are counted down to −12 eV, or −17 for P 3p. A shell may have gaps between its marks, so its centre is a mean and needn't be a level. Weight in a distant band can pull a mark far out, and the centre too.", "Densities of states are of both spins, and are converged to about 5%, except beside narrow peaks and in dips. Those at the Fermi level are averaged over about 0.1 eV, so beside a steep edge they take in its tail.", "The rest of the states lies in shells that aren't named, such as most elements' outer s, or in no orbital, as between the atoms. Most metals' empty p shells aren't projected on, so their neighbours' counts and shares take in part of that weight.", "These states are calculated without spin–orbit coupling, which would split Ir 5d."], "values": {"filled_shells": {"Ir 5d": {"electrons_per_atom": 8.2, "centre_eV": -2.94, "lower_mark_eV": -5.7, "upper_mark_eV": -0.7}, "P 3p": {"electrons_per_atom": 3.5, "centre_eV": -5.84, "lower_mark_eV": -8.1, "upper_mark_eV": -2.2}}, "states_at_the_fermi_level_per_eV_per_atom": 0.39, "mean_states_per_eV_per_atom_in_ranges_from_the_fermi_level": {"−1.5 to 0 eV": 0.81, "−0.3 to 0 eV": 0.55, "0 to 0.3 eV": 0.39, "0 to 1.5 eV": 0.35}, "shares_at_the_fermi_level_percent": {"Ir 5d": 66, "P 3p": 8, "the rest": 26}, "states_at_the_fermi_level_per_eV_per_atom_of_its_element": {"Ir 5d": 0.52, "P 3p": 0.18}}, "structure": {"cell": {"a": 5.373, "c": 10.936}, "sites": [["Mg", "6c", 0, 0, 0.375], ["Ir", "9d", 0.5, 0, 0.5], ["P", "3a", 0, 0, 0]], "relaxed_in": "r²SCAN", "starting_structure": "a calculated one from the Alexandria database"}, "ground_state": {"method": "r²SCAN", "program": "our DFT code", "energy_above_hull_meV_per_atom": 24, "magnetic_order": "none"}, "notes_on_the_results": {"notes": ["Within 1.5 eV of the Fermi level the density of states, per eV and atom and averaged over about 0.1 eV, is highest (1.05) at −0.40 eV. Within 1.5 eV of the Fermi level it is lowest (0.27) at +1.05 eV."]}, "run_times": {"this_property": ["Our DFT code, r²SCAN single point with density of states (6 atoms, 8×8×8 k-mesh, 15×15×15 k-mesh for the density of states): 23 s on 4 vCPUs (AMD EPYC)."]}}